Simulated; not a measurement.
{"formula": "Li2MnF6", "space_group": "P-3m1", "property": "dielectric response", "method": {"name": "r²SCAN+U (U = 1.7 eV on Mn) finite displacements for the vibrations and the Born charges, by forces and Berry phases, and HSE06 perturbation theory for the electronic permittivity, at 0 K, in its magnetic order", "program": "dft", "known_error": "In our tests of this method on magnetic insulators in which HSE06 gave a value, most of them with a U, the electronic permittivity was typically 5% from the measured one (12 crystals, whose mean errors reached 10%), and the static one typically 7% (15, many measured at room temperature, whose mean errors reached 21%)."}, "notes": ["Perturbation theory here doesn't take r²SCAN with spin, so the electronic permittivity is HSE06's, on the same structure.", "The indices and the reflectance, at normal incidence, hold well below the gap and above the vibrations, and the polarisability is by Clausius and Mossotti's relation. A single permittivity is a mean over directions, and the single index and the reflectance follow from the mean electronic permittivity. The principal indices are listed lowest first, and the birefringence is their spread.", "Tensors have x along a and y in the plane of a and b, and a Born tensor is that of the atom at its site's listed position, with a row for each direction of the field. An element's sites are numbered in the structure's order.", "The listed frequencies are harmonic, at Γ and transverse, with each degenerate set given once. Stability away from Γ wasn't calculated.", "The remaining notes are on the crystal's structure and ground state.", "In our tests on five chlorides and bromides, the gap in r²SCAN with a U was up to 1.5 eV too narrow. We have tested no fluoride, whose gap may be several eV too narrow.", "r²SCAN+U can choose the wrong magnetic order, or give one to a crystal that really has none."], "caution": "The crystal's structure or ground state is in some doubt; see the notes after the results.", "values": {"static_permittivity": 7.29, "electronic_permittivity": 2.45, "ionic_permittivity": 4.84, "refractive_index": 1.56, "principal_refractive_indices": [1.549, 1.572, 1.572], "birefringence": 0.023, "reflectance_below_the_gap": 0.048, "electronic_polarisability_Å3_per_formula_unit": 7.03, "static_permittivity_tensor": [[7.05, 0, 0], [0, 7.05, 0], [0, 0, 7.78]], "electronic_permittivity_tensor": [[2.47, 0, 0], [0, 2.47, 0], [0, 0, 2.4]], "born_charges_e": [{"site": "Li", "mean": 1.2, "tensor": [[1.22, 0, 0], [0, 1.24, -0.01], [0, 0.17, 1.14]]}, {"site": "Mn1", "mean": 3.48, "tensor": [[3.71, 0, 0], [0, 3.71, 0], [0, 0, 3.0]]}, {"site": "Mn2", "mean": 3.64, "tensor": [[3.59, 0, 0], [0, 3.59, 0], [0, 0, 3.73]]}, {"site": "F1", "mean": -0.94, "tensor": [[-1.27, 0.39, -0.29], [0.39, -0.81, 0.16], [-0.37, 0.21, -0.74]]}, {"site": "F2", "mean": -1.0, "tensor": [[-1.18, 0.34, 0.57], [0.34, -0.78, -0.33], [0.56, -0.32, -1.05]]}, {"site": "F3", "mean": -1.05, "tensor": [[-1.24, 0.36, 0.59], [0.36, -0.82, -0.34], [0.57, -0.33, -1.1]]}], "infrared_active_frequencies_cm-1": [96, 136, 153, 212, 237, 239, 271, 303, 305, 309, 310, 327, 346, 372, 412, 441, 487, 589, 590, 596, 629, 693], "permittivity_that_each_adds": [0.01, 0.02, 0.02, 0.82, 0.2, 1.19, 0.16, 0.0, 0.03, 0.32, 0.28, 0.03, 0.32, 0.48, 0.23, 0.03, 0.03, 0.18, 0.46, 0.01, 0.03, 0.01], "other_optical_frequencies_cm-1": [113, 115, 126, 131, 138, 144, 170, 184, 214, 241, 264, 277, 293, 312, 317, 319, 323, 330, 334, 338, 358, 384, 458, 501, 521, 525, 572, 603, 628, 660], "highest_polar_longitudinal_frequency_cm-1": 719}, "structure": {"cell": {"a": 8.462, "c": 4.376}, "sites": [["Li", "6g", 0.3429, 0, 0], ["Mn", "1a", 0, 0, 0], ["Mn", "2d", "1/3", "2/3", 0.492], ["F", "6i", 0.105, 0.895, 0.2182], ["F", "6i", 0.232, 0.768, 0.7281], ["F", "6i", 0.4354, 0.5646, 0.2517]], "relaxed_in": "r²SCAN+U (U = 1.7 eV on Mn)", "starting_structure": "a calculated one from the Materials Project"}, "ground_state": {"method": "r²SCAN+U", "program": "dft", "energy_above_hull_meV_per_atom": 32, "magnetic_order": "ferromagnetic", "kind_of_order_is_decided_in_this_method": false}, "notes_on_the_results": {"notes": ["Of the 4.84 that the ions add to the mean permittivity, 1.19 comes from the vibration at 239 cm⁻¹ (kinetic energy 62% Li and 30% F), 0.82 from that at 212 cm⁻¹ (87% Li and 13% F) and 0.48 from that at 372 cm⁻¹ (68% F, 18% Mn and 14% Li). The polar vibrations' mean frequency, weighted by what each adds and taken over inverse squares, is 280 cm⁻¹.", "The lowest optical vibration's kinetic energy is 57% F and 42% Mn, and the highest one's 50% F and 43% Mn.", "The structure's symmetry forbids piezoelectricity.", "For comparison, the crystal was relaxed again and calculated wholly in PBEsol, with a U of 3.9 eV on Mn. Its volume there is 2.0% larger. Its gap on the k-mesh is then 2.91 eV. That gives a mean electronic permittivity of 2.65 and a static one of 8.37, with the lowest vibration at 88 cm⁻¹. That relaxation, and any run in PBEsol with phonons or Berry phases, count in this record's times, but not in its values.", "The remaining notes are on the crystal's structure and ground state.", "The crystal lies 32 meV per atom above another structure of this formula, one from the Materials Project in space group P4_2/mnm.", "The magnetic order is undecided, since the lowest states are too close to rank with confidence.", "The gap depends on the order: in r²SCAN+U and on the same k-points, another state, with opposed spins and no net moment, has a gap that is 0.21 eV wider."]}, "run_times": {"this_property": ["r²SCAN+U finite-difference Γ-point phonons with their ground state (27 atoms, 36 k-points, spin-polarised): 3.5 min on 16 vCPUs (AMD EPYC).", "r²SCAN+U single point with Berry-phase polarisation (27 atoms, 54 k-points, spin-polarised): 21 s on 4 vCPUs (AMD EPYC).", "r²SCAN+U single point with Berry-phase polarisation, 18 runs (27 atoms, 54 k-points, spin-polarised): 13 to 25 s each on 16 vCPUs (AMD EPYC), summing to 5.8 min.", "HSE06 single point (27 atoms, 16 k-points, spin-polarised): 49 s on 16 vCPUs (AMD EPYC).", "HSE06 DFPT permittivity and Born charges with their ground state (27 atoms, 16 k-points, further k-points of its own for the field's response, spin-polarised): 3.8 min on 32 vCPUs (AMD EPYC).", "PBEsol+U single point (27 atoms, 36 k-points, spin-polarised): 22 s on 4 vCPUs (AMD EPYC).", "PBEsol+U single point (27 atoms, 180 k-points, spin-polarised): 10 s on 16 vCPUs (AMD EPYC).", "PBEsol+U relaxation (27 atoms, 36 k-points, spin-polarised, 6 steps): 11 s on 16 vCPUs (AMD EPYC).", "PBEsol+U single point with band energies, 2 runs (27 atoms, 180 k-points, spin-polarised): 13 s (bands at 25 k-points) and 18 s (bands at 66 k-points) on 16 vCPUs (AMD EPYC).", "PBEsol+U DFPT Γ-point phonons, permittivity and Born charges with their ground state (27 atoms, 72 k-points, further k-points of its own for the field's response, spin-polarised): 2.2 min on 16 vCPUs (AMD EPYC).", "Together these used 5.6 vCPU-hours."]}}